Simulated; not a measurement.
{"formula": "Tl2TeBr2Cl4", "space_group": "I4/m", "property": "relaxed structure and formation energy", "method": {"name": "r²SCAN+rVV10", "program": "our DFT code"}, "notes": ["A learned potential took the relaxation's first steps, and DFT finished it. No distortion of lower symmetry was looked for, except any that an order of spins or orbitals brings, so the crystal may be unstable against one.", "The values with spin–orbit coupling rest on a further run, with no atom moved. All the others leave it out. In our tests on six compounds, our DFT code and VASP differed by 0.01 eV per atom on average in the coupling's effect on the formation energy.", "The hull is built from a list of measured and predicted phases of these elements, in the same method. Most of those were relaxed by a learned potential and then loosely by DFT, which in a few left the potential's cell as it was.", "Without spin–orbit coupling, which lowers free atoms of Tl, Pb, Bi and Po, the cohesive energy is too high.", "Our list of phases has no other structure of this formula, so none was compared.", "Without spin–orbit coupling, the gap in r²SCAN+rVV10 of a halide of Tl or Pb is typically about 10% too narrow.", "With spin–orbit coupling a gap in r²SCAN+rVV10 is usually too narrow, so it needn't be nearer the real one than the gap without."], "values": {"formation_energy_eV_per_atom": -0.919, "energy_above_hull_meV_per_atom": 0, "cohesive_energy_eV_per_atom": 2.63, "band_gap_eV": 2.43, "gap_is_direct": false, "least_direct_gap_eV": 2.74, "density_g_per_cm3": 5.26, "volume_Å3_per_atom": 29.38, "magnetic_order": "none", "formation_energy_with_spin_orbit_eV_per_atom": -0.87, "band_gap_with_spin_orbit_eV": 2.33, "least_direct_gap_with_spin_orbit_eV": 2.63, "dimensions_of_bonding": 3, "is_polar": false, "nearest_neighbours_Å": {"Te–Cl": 2.54, "Te–Br": 2.72, "Tl–Cl": 3.33}, "neighbours": {"Tl": "4 Cl at 3.33 Å and 4 Br at 3.52 Å", "Te": "4 Cl at 2.54 Å and 2 Br at 2.72 Å [TeCl₄Br₂ octahedron]", "Br": "1 Te at 2.72 Å and 4 Tl at 3.52 Å", "Cl": "1 Te at 2.54 Å and 2 Tl at 3.33 Å"}, "lowest_mixture_of_other_formulas": [{"formula": "Tl2TeCl6", "space_group": "P2_1/c", "share_of_atoms": 0.667, "formation_energy_eV_per_atom": -1.033, "structure_is_by_analogy": true}, {"formula": "Tl2TeBr6", "space_group": "P2_1/c", "share_of_atoms": 0.333, "formation_energy_eV_per_atom": -0.688, "structure_is_by_analogy": true}], "energy_above_that_mixture_meV_per_atom": -1}, "structure": {"cell": {"a": 7.033, "c": 10.691}, "sites": [["Tl", "4d", 0, 0.5, 0.25], ["Te", "2a", 0, 0, 0], ["Br", "4e", 0, 0, 0.2544], ["Cl", "8h", 0.1994, 0.3017, 0]], "relaxed_in": "r²SCAN+rVV10", "before_relaxation": {"source": "a calculated one, made by putting other elements into a structure from the Materials Project or the Crystallography Open Database and relaxing it with the learned potential PET-OMat", "space_group": "I4/m", "cell": {"a": 7.458, "c": 10.937}, "sites": [["Tl", "4d", 0, 0.5, 0.25], ["Te", "2a", 0, 0, 0], ["Br", "4e", 0, 0, 0.2509], ["Cl", "8h", 0.1726, 0.298, 0]]}}, "notes_on_the_results": {"notes": ["Through its 4 Br and 4 Cl, Tl shares edges with 6 Tl and 4 Te, and corners with 4 Tl. Through its 2 Br and 4 Cl, Te shares edges with 8 Tl.", "The formation energy is relative to hcp Tl, trigonal Te, solid Br₂ and Cl₂ molecules.", "The Tl₂TeCl₆ in the mixture lies 2 meV per atom below a measured form, which is in space group Fm-3m (COD 1010192).", "The Tl₂TeBr₆ in the mixture lies 5 meV per atom below a measured form, which is in space group P4/mnc (COD 1533512).", "The relaxed crystal is itself among the listed phases, one built by analogy with a form of Rb₂TeBr₂Cl₄.", "No moments survive from a start with parallel spins.", "The band gap is indirect, from the zone-boundary point k = (0, 0, 1) to the zone-boundary point k = (0.5, 0, 0.5). The least direct gap lies at the zone-boundary point k = (0.5, 0, 0.5). Here k is in the reciprocal axes of the conventional cell."], "on_the_method": {"known_error": "On compounds with a large volume per atom in our tests, it missed measured formation enthalpies by 0.06 eV per atom and volumes by 1.7% on average. Its competing phases and elements may have used any of our builds. Put on one zero, their energies agreed within 0.13 meV per atom in nine of ten, but about one magnetic run in fifty ended in another state."}}, "run_times": {"relaxation_and_ground_state": ["Our DFT code, r²SCAN+rVV10 single point, 2 runs (9 atoms): 8 s (3×3×3 k-mesh) and 12 s (4×4×4 k-mesh, spin-polarised) on 4 vCPUs (Intel Xeon).", "Our DFT code, r²SCAN+rVV10 relaxation, 2 runs (9 atoms): 6 s (144 k-points, 2 steps) and 9 s (4×4×4 k-mesh, 7 steps) on 16 vCPUs.", "Our DFT code, r²SCAN+rVV10 single point with band energies (9 atoms, 4×4×4 k-mesh, bands at 54 k-points): 4 s on 16 vCPUs (Intel Xeon).", "Our DFT code, r²SCAN+rVV10 single point with band energies (9 atoms, 4×4×4 k-mesh, bands at 29 k-points): 8 s on 4 vCPUs (AMD EPYC).", "Our DFT code, r²SCAN+rVV10+SOC single point with band energies, 2 runs (9 atoms, 3×3×3 k-mesh): 8 s (with a search for the band edges over many further k-points) and 9 s (bands at 9 k-points) on 16 vCPUs (Intel Xeon).", "Together these used 11 vCPU-minutes."]}}